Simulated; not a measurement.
{"formula": "CaZnGe2O6", "space_group": "C2/c", "property": "point defect", "of": {"defect": "Li on Zn's site"}, "method": {"name": "DD-RSH-CAM supercell at one k-point, with the atoms held where r²SCAN left them after a search in PBEsol, and corrected for its size", "program": "VASP 6.6.1, with our DFT code for the band gap and the permittivities, and pydefect 0.10.1 for the correction", "known_error": "Four deep acceptors' levels were 0.4 to 1.2 eV deeper than measured."}, "notes": ["Charges from +1 to −1 were calculated, in a supercell of 80 atoms whose images lie 10.2 Å apart. There, at one mean-value k-point, away from Γ, VASP relaxed eight defect structures with PBEsol, and then, with r²SCAN, the best at each charge that the defect held. A relaxation stops, often at its first step in the second functional, once it is predicted to gain under 4 meV more in the first or 8 meV in the second, and that gain is counted. One that runs out of steps may have up to 50 meV left. The size correction (after Kumagai and Oba) uses a static permittivity of 9.9 to 10.4 by axis.", "Only the nearest neighbours are listed, so longer bonds may be left out.", "In our tests on nine oxides of Zn, Cd or main-group metals, DD-RSH-CAM's gap was always wider than the measured one, by 0.7 eV on average. So this gap may be too wide, and levels may lie nearer one edge or both than is given.", "The remaining notes are on the crystal's structure and ground state.", "The gap in r²SCAN is typically 20 to 30% too narrow, by our tests."], "caution": "Some of these results are doubtful; see the notes after them.", "structure": {"cell": {"a": 10.173, "b": 8.958, "c": 5.434, "beta": 105.26}, "sites": [["Ca", "4e", 0, 0.1956, 0.25], ["Zn", "4e", 0, 0.5916, 0.25], ["Ge", "8f", 0.2157, 0.0986, 0.7732], ["O", "8f", 0.1085, 0.4076, 0.1343], ["O", "8f", 0.1372, 0.2631, 0.6564], ["O", "8f", 0.1413, 0.0294, 0.0153]], "relaxed_in": "r²SCAN", "starting_structure": "a measured one from the Crystallography Open Database"}, "values": {"host_band_gap_eV": 6.35, "stable_charges": [0, -1], "further_charges_may_be_stable": true, "transition_levels": [{"charges": "0/-1", "above_valence_band_eV": 2.01, "below_conduction_band_eV": 4.34}]}, "ground_state": {"method": "r²SCAN", "program": "our DFT code", "energy_above_hull_meV_per_atom": 10, "magnetic_order": "none"}, "notes_on_the_results": {"notes": ["VASP then ran DD-RSH-CAM on two of the defect's structures and on the perfect cell, with the atoms held. Those are the states that were stable in r²SCAN or might become so, and the hybrid hasn't tested any other charge. The valence-band top is the perfect cell's highest level, moved by r²SCAN's step from its k-point to the true top, and the gap of 6.3 eV is DD-RSH-CAM's by our DFT code. DD-RSH-CAM's share of exact exchange falls from 100% at short range to 29% at long range, which is the inverse of the crystal's electronic permittivity, and is half way between at 0.3 Å.", "As the Fermi level rises through the gap, the defect's charge goes from 0 to −1. (0/−1) lies 2.01 eV above the valence-band top and 4.34 eV below the conduction-band bottom. No positive state was found to be stable in the gap (but no starting structure put a second hole into the first one's distortion).", "Counting from the valence-band top, the study from r²SCAN's energies, in HSE06's gap of 4.5 eV, has (0/−1) at 0.99 eV. That puts (0/−1) 3.52 eV below HSE06's conduction-band bottom. That study's energy at a charge of 0 isn't plain r²SCAN's, whose self-interaction tends to spread a carrier. The trapped hole's energy is taken from its orbital, as calculated in the same structure without that carrier.", "At a charge of −1, it has 6 O at 2.08 to 2.20 Å, where Zn had 6 O at 2.07 to 2.17 Å. At a charge of 0, with one unpaired electron and 90% of the atoms' spin on two O, it has 6 O at 2.00 to 2.19 Å, where Zn had 6 O at 2.07 to 2.17 Å.", "At a charge of 0, DD-RSH-CAM leaves a force of 1.4 eV/Å, net of any in the perfect cell, on an atom, so that state might gain up to some tenths of an eV by relaxing. With self-interaction taken out, the study in r²SCAN traps a hole 0.99 eV from the valence-band top, at a charge of 0. Methods can differ by half an eV or more on such a carrier, even on one structure."]}, "run_times": {"this_property": ["Our DFT code, r²SCAN DFPT permittivity and Born charges with their ground state (20 atoms, 45 k-points, further k-points of its own for the field's response): 22 s on 16 vCPUs (AMD EPYC).", "Our DFT code, RPA@r²SCAN dielectric matrix at one q-point with its ground state (20 atoms, 2 k-points, 996 empty bands, 150 eV screening cutoff): 33 s on 16 vCPUs (Intel Xeon).", "Our DFT code, DD-RSH-CAM single point (20 atoms, 30 k-points): 37 s on 16 vCPUs (AMD EPYC).", "Our DFT code, DD-RSH-CAM's screened stand-in single point with band energies (20 atoms, 30 k-points, bands at 1 k-point): 95 s on 16 vCPUs (Intel Xeon).", "Our DFT code, r²SCAN single point (20 atoms, 45 k-points): 20 s on 4 vCPUs (Intel Xeon Platinum 8488C).", "Our DFT code, HSE06 single point with band energies (20 atoms, 30 k-points, bands at 1 k-point): 74 s on 16 vCPUs (Intel Xeon).", "Our DFT code, r²SCAN single point with band energies (20 atoms, 90 k-points, bands at 4 k-points): 11 s on 4 vCPUs (AMD EPYC).", "Our DFT code, r²SCAN DFPT Γ-point phonons, permittivity and Born charges with their ground state (20 atoms, 45 k-points, further k-points of its own for the field's response): 44 s on 16 vCPUs (AMD EPYC).", "pydefect, finite-size charge corrections, 15 runs: 1 to 3 s each on 4 vCPUs, summing to 37 s.", "Its runs, timed or not, include those on the perfect crystal, and the semilocal search for the defect's structures."]}}